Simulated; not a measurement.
{"formula": "BS", "space_group": "R-3m", "property": "phonon spectrum", "method": {"name": "harmonic phonons by finite displacements in r²SCAN+rVV10", "program": "The DFT code for the forces and phonopy 4.13 for the interpolation, with our own scripts for the force constants and sums", "known_error": "In our tests of r²SCAN on insulators without moments, the highest optical frequency at Γ, without any longitudinal shift, was typically 1.3% from the measured one (91 crystals) and the entropy at 298 K 1.2% (62), with nine in ten within about 6 and 4%, but one soft polar mode was 30% too low."}, "notes": ["The force constants are from frozen waves at 8 distinct wavevectors, on a superlattice that is at least 12 Å across.", "The LO–TO splitting is from Born charges and ε∞ found by perturbation theory with r²SCAN.", "The sums over the modes are given whether or not the crystal survives to each temperature, and leave out anharmonicity and thermal expansion.", "An instability between the calculated wavevectors could be missed, as could a weak one to a uniform strain.", "The Debye temperature is that of a Debye spectrum with the same mean frequency, and can lie far from the usual one, which rests on the sound waves.", "The dispersion's lines are in the reciprocal axes of the conventional cell, and run from Γ up to the wave that doubles the primitive cell. A point with * is interpolated, which is least sure for the lowest branches, and can make a real mode imaginary. At ζ = 0 the longitudinal modes have their shift for that direction.", "Wavevectors q are in the reciprocal axes of the conventional cell.", "The remaining notes are on the crystal's structure and ground state.", "The gap in r²SCAN+rVV10 is typically 20 to 30% too narrow, by our tests."], "caution": "Some of these results are doubtful; see the notes after them.", "values": {"has_imaginary_modes": false, "highest_frequency_cm-1": 1046, "optical_frequencies_at_gamma_cm-1": [211, 211, 322, 652, 652, 685, 685, 706, 1046], "frequencies_at_zone_boundary_cm-1": {"q = (0, 0, 3/2)": [35, 35, 61, 209, 209, 315, 652, 652, 685, 685, 707, 1046], "q = (0, 1/2, 1)": [206, 240, 311, 333, 348, 445, 594, 598, 645, 716, 764, 1005], "q = (1/2, 0, 1/2)": [206, 237, 313, 336, 351, 443, 594, 598, 646, 714, 768, 1003]}, "dispersion_cm-1": {"(ζ, 0, 0)": {"ζ = 0": [0, 0, 0, 211, 211, 322, 652, 685, 685, 686, 706, 1046], "ζ = 3/8*": [205, 228, 283, 306, 389, 414, 586, 598, 645, 709, 758, 1005], "ζ = 3/4": [148, 189, 261, 277, 332, 372, 608, 612, 653, 697, 741, 1017], "ζ = 9/8*": [72, 108, 167, 233, 276, 310, 638, 665, 675, 688, 703, 1036], "ζ = 3/2": [206, 240, 311, 333, 348, 445, 594, 598, 645, 716, 764, 1005]}, "(ζ, ζ, 0)": {"ζ = 0": [0, 0, 0, 211, 211, 322, 652, 685, 685, 686, 706, 1046], "ζ = 1/6*": [166, 249, 254, 314, 351, 366, 586, 636, 657, 677, 727, 1009], "ζ = 1/4": [240, 253, 345, 357, 357, 423, 584, 617, 645, 666, 713, 993], "ζ = 1/3*": [276, 276, 296, 381, 424, 426, 576, 619, 620, 678, 679, 987], "ζ = 1/2": [206, 240, 311, 333, 348, 445, 594, 598, 645, 716, 764, 1005]}, "(0, 0, ζ)": {"ζ = 0": [0, 0, 0, 211, 211, 322, 652, 652, 685, 685, 707, 1046], "ζ = 3/8*": [13, 13, 23, 211, 211, 321, 652, 652, 685, 685, 707, 1046], "ζ = 3/4*": [24, 24, 42, 210, 210, 319, 652, 652, 685, 685, 707, 1046], "ζ = 9/8*": [32, 32, 56, 209, 209, 316, 652, 652, 685, 685, 707, 1046], "ζ = 3/2": [35, 35, 61, 209, 209, 315, 652, 652, 685, 685, 707, 1046]}}, "density_of_states": {"bin_width_cm-1": 100, "percent_of_modes": [2, 5, 18, 20, 5, 8, 25, 9, 0, 3, 6]}, "mean_frequency_cm-1": 503, "mean_frequency_by_element_cm-1": {"B": 662, "S": 344}, "debye_temperature_of_the_mean_frequency_K": 965, "widest_gap_cm-1": 219, "branch_groups": [{"branches": 6, "range_cm-1": [0, 445], "kinetic_energy_percent": {"S": 86, "B": 14}}, {"branches": 5, "range_cm-1": [576, 768], "kinetic_energy_percent": {"B": 84, "S": 16}}, {"branches": 1, "range_cm-1": [987, 1046], "kinetic_energy_percent": {"B": 98}}], "zero_point_energy_meV_per_atom": 93.5, "vibrational_free_energy_meV_per_atom": {"50 K": 93, "100 K": 93, "200 K": 89, "298 K": 79, "600 K": 19, "1000 K": -112}, "vibrational_entropy_J_per_K_mol_atoms": {"50 K": 0.3, "100 K": 1.8, "200 K": 6.8, "298 K": 12.1, "600 K": 25.4, "1000 K": 37.1}, "isochoric_heat_capacity_J_per_K_mol_atoms": {"50 K": 0.8, "100 K": 4.0, "200 K": 10.9, "298 K": 15.7, "600 K": 21.7, "1000 K": 23.7}, "isochoric_specific_heat_at_298_K_J_per_g_K": 0.732, "mean_on_site_force_constant_N_per_m": {"B": 308, "S": 264}, "rms_displacement_along_one_axis_at_298_K_Å": {"B": 0.076, "S": 0.071}, "rms_displacement_along_one_axis_at_0_K_Å": {"B": 0.054, "S": 0.044}, "rms_displacement_by_axis_at_298_K_Å": {"B": {"c": 0.088, "perpendicular to c": 0.069}, "S": {"c": 0.086, "perpendicular to c": 0.062}}}, "measured": ["Measured: highest zone-centre phonon 1041 cm⁻¹ (rhombohedral layered r-BS, powder, Raman scattering)."], "structure": {"cell": {"a": 3.05, "c": 20.446}, "sites": [["B", "6c", 0, 0, 0.0415], ["S", "6c", 0, 0, 0.251]], "relaxed_in": "r²SCAN+rVV10", "starting_structure": "a calculated one from the Open Quantum Materials Database"}, "ground_state": {"method": "r²SCAN+rVV10", "program": "dft", "energy_above_hull_meV_per_atom": 0, "magnetic_order": "none"}, "notes_on_the_results": {"notes": ["The optical frequencies at Γ are without the shift of the longitudinal modes, which takes none above the highest.", "The zone's boundary is listed only where a wave doubles the cell. The softest mode there has 75% of its kinetic energy on S and 25% on B, and moves the atoms mostly perpendicular to c.", "The displacements are rough, since they rest on long waves that slide layers, chains or molecules past one another.", "The remaining notes are on the crystal's structure and ground state.", "The crystal's relaxation began in space group C2/m with 4 atoms in the primitive cell, and ended within 0.03 Å of the higher symmetry of space group R-3m."]}, "run_times": {"this_property": ["r²SCAN+rVV10 single point, 5 runs (4 atoms, 512 k-points): 3 to 11 s each on 4 vCPUs (AMD EPYC), summing to 40 s.", "r²SCAN+rVV10 single point, 24 runs: from 4 s (8 atoms, 256 k-points) to 15 s (16 atoms, 128 k-points) on 16 vCPUs (AMD EPYC), summing to 3.0 min.", "r²SCAN DFPT permittivity and Born charges with their ground state (4 atoms, 200 k-points, further k-points of its own for the field's response): 6 s on 4 vCPUs (AMD EPYC).", "phonopy, phonon spectrum and thermal properties from given force constants (4 atoms): 2 s on 4 vCPUs (Intel Xeon).", "phonopy, phonon density of states from given force constants (4 atoms): 1 s on 4 vCPUs (Intel Xeon).", "phonopy, phonon dispersion from given force constants (4 atoms): 1 s on 4 vCPUs (Intel Xeon).", "Together these used 51 vCPU-minutes."]}}